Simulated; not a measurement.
{"reaction": "[BCl2(NH2)]2 → 2 BCl2(NH2)", "what": "Splitting the dimer of aminodichloroborane, in the gas", "ligands": {"NH2": "amido"}, "about": "Each species is calculated as one uncharged molecule in vacuum, in its lowest form found, whatever its form in a real solid, liquid or vapour. Molecules are chosen to fill series, and some have never been made.", "series": ["Splitting the dimer of MCl2(NH2), in the gas", "Splitting the dimer of B(NH2)Z2, in the gas", "Splitting the dimer of BCl2Z, in the gas"], "method": {"program": "The DFT code, in Gaussian basis sets, with all electrons and scalar relativity (X2C).", "structures": "Shapes, conformers and spins were searched with the learned potential OrbMol-v2. The lowest few of each spin were then relaxed in PBE0-D3(BJ), which also gave the harmonic vibrations. That used x2c-TZVPPall on C and H, and the energies' basis on other atoms.", "energies": "Single points on those structures, each with a search for lower electronic states, in x2c-TZVPPall (quadruple zeta from K on) with added diffuse functions, and with no counterpoise correction. Open shells are unrestricted, and so is a singlet where that lowers it. Each species has the spin that is lowest in ωB97M-V, which is the main method. ωB97M(2) is a double hybrid.", "CCSD(T)": "On restricted Hartree–Fock orbitals, in x2c-TZVPPall, plus MP2's change on going to x2c-QZVPPall with added diffuse functions. Hf to Hg instead have cc-pwCVTZ-PP and cc-pwCVQZ-PP, with core potentials. The valence is correlated, with any shells just under it, and the rest is frozen. It isn't extrapolated to a complete basis.", "thermal_terms": "An ideal gas at 1 bar, of rigid rotors with PBE0-D3(BJ)'s unscaled harmonic vibrations. The entropy of modes under about 100 cm⁻¹ is damped by Grimme's formula. Only one conformer counts, so entropies and free energies of floppy molecules are rough. All the methods share these terms, and the spin–orbit shift.", "charges_and_bond_orders": "Intrinsic charges and spin populations come from the DFT code's own form of intrinsic atomic orbitals, and bond orders are Wiberg–Mayer indices in similar orbitals.", "spin_orbit_coupling": "Only degenerate radicals' first-order lowering is counted, from their PBE0 orbitals, or for a free atom from the DFT code's built-in PBE atom."}, "check_against_measurements": "This reaction counts as unchecked, as the check had too few cases like it. On 20 measured enthalpies of splitting dimers (halides of Li, Na, K, Al, Ga, In, Sn and Fe, and Al2Me6), ωB97M-V is off by a mean of 5 kJ/mol (3.1%), and passes the marks that were set beforehand.", "check_of_the_search": "Of 139 random reactions that were searched again, with 2.5 times the effort and other random starts, 0 of 263 species and 2 of 32 saddles came out over 4 kJ/mol lower. The largest fall in a barrier was 41 kJ/mol (13%). The reaction enthalpies moved by a mean of 0.1 kJ/mol (0.04%). That leaves out 1 whose repeat hadn't ended.", "products_less_reactants": {"enthalpy_at_298_K_kJ_per_mol": {"ωB97M-V": 66.5, "PBE0-D3(BJ)": 74.9, "r²SCAN-D4": 59.0, "ωB97M(2)": 68.4, "CCSD(T)": 69.6}, "agreement": "The 5 values agree on its sign. They span 16 kJ/mol, or 24% of ωB97M-V's.", "its_parts_kJ_per_mol": {"ωB97M-V electronic energy": 76.9, "spin–orbit shift": 0.0, "PBE0-D3(BJ) zero-point energy": -13.6, "heating to 298 K": 3.2}, "PBE0-D3(BJ)_entropy_at_298_K_J_per_mol_K": 204, "ωB97M-V_Gibbs_energy_at_1_bar_kJ_per_mol": {"298 K": 6, "500 K": -37, "700 K": -79}, "D3(BJ)_dispersion's_part_of_PBE0's_value_kJ_per_mol": 20.0}, "ceilings_on_the_rate": {"method": "A rough ceiling, as no path was searched: the equilibrium constant, times the rate at which the two products would rejoin if every collision of hard spheres 5 Å across did so, and at most kT/h. A barrier to rejoining, a change of spin or the need to line up makes the real rate lower, perhaps by powers of ten. It's the forward rate alone, in the high-pressure limit, so a small molecule at a reactor's pressure can be far slower, and a surface far faster. The rates aren't checked against measurements, and an error of 10 kJ/mol changes one 8-fold at 300 °C. The methods share their entropies, whose error can be tenfold too, and isn't in the spread.", "200 °C": {"log10_of_the_rate_per_s": {"ωB97M-V": 12.9, "PBE0-D3(BJ)": 12.0, "r²SCAN-D4": 13.0, "ωB97M(2)": 12.7, "CCSD(T)": 12.5}, "spread_across_methods_in_powers_of_ten": 1.0, "at the cap that kT/h sets": ["r²SCAN-D4"], "in_ωB97M-V": {"set_by": "the products' parting", "ΔH_kJ_per_mol": 66, "log10_of_the_prefactor_of_exp(−ΔH/RT)_per_s": 20.2}}, "300 °C": "In every method it's at the cap that kT/h sets, 10^13.1 per s, so the energies don't limit it.", "400 °C": "In every method it's at the cap that kT/h sets, 10^13.1 per s, so the energies don't limit it."}, "species": [{"species": "[BCl2(NH2)]2", "name": "aminodichloroborane dimer", "formula": "H4B2Cl4N2", "spin": "singlet", "starts_relaxed": {"by the learned potential": 64, "by DFT, until clearly higher": 1}, "in_PBE0-D3(BJ)": {"bonds_to_the_centre": [{"ligand": "Cl", "count": 4, "distances_Å": {"B–Cl": 1.814}, "bond_order": 1.01, "relaxed_force_constant_N_per_m": 263, "ligand's_intrinsic_charge_e": -0.19}, {"ligand": "NH2", "count": 2, "binds": "bridging", "distances_Å": {"B–N": [1.588, 1.588]}, "sum_of_those_bonds'_orders": 1.49, "ligand's_intrinsic_charge_e": 0.11}], "angles_degrees": {"Cl–B–Cl": [116], "Cl–B–N": [112], "N–B–N": [92]}, "distance_between_the_centres_Å": 2.209, "bond_order_between_the_centres": 0.04, "centre's_charge_e": {"intrinsic": 0.26, "Bader": 2.12}, "dipole_moment_D": 0.02, "highest_filled_level_eV": -8.66, "orbital_gap_eV": 8.1, "zero_point_energy_kJ_per_mol": 192.7, "entropy_at_298_K_J_per_mol_K": 385, "strongest_harmonic_infrared_bands_[cm⁻¹,km/mol]": [[662, 120], [811, 174], [1058, 448], [1106, 572], [1589, 158]], "atoms_Å": "B 0.000 0.000 0.000; Cl -0.885 -1.558 -0.281; Cl 1.747 0.007 -0.486; N -0.785 1.240 -0.607; H -1.647 0.998 -1.081; H -0.226 1.841 -1.199; B -0.980 1.776 0.875; Cl -0.083 3.328 1.151; Cl -2.726 1.779 1.364; N -0.201 0.532 1.483; H 0.658 0.770 1.963; H -0.766 -0.069 2.070"}}, {"species": "BCl2(NH2)", "name": "aminodichloroborane", "formula": "H2BCl2N", "spin": "singlet", "starts_relaxed": {"by the learned potential": 24, "by DFT, until clearly higher": 3}, "in_PBE0-D3(BJ)": {"bonds_to_the_centre": [{"ligand": "Cl", "count": 2, "distances_Å": {"B–Cl": 1.761}, "bond_order": 1.12, "relaxed_force_constant_N_per_m": 336, "ligand's_intrinsic_charge_e": -0.12}, {"ligand": "NH2", "count": 1, "distances_Å": {"B–N": 1.384}, "bond_order": 1.33, "relaxed_force_constant_N_per_m": 688, "ligand's_intrinsic_charge_e": -0.03}], "angles_degrees": {"Cl–B–Cl": [119], "Cl–B–N": [120]}, "centre's_charge_e": {"intrinsic": 0.26, "Bader": 2.15}, "dipole_moment_D": 2.74, "highest_filled_level_eV": -8.61, "orbital_gap_eV": 8.22, "zero_point_energy_kJ_per_mol": 89.5, "entropy_at_298_K_J_per_mol_K": 294, "strongest_harmonic_infrared_bands_[cm⁻¹,km/mol]": [[537, 126], [790, 78], [1090, 300], [1365, 160], [1622, 192]], "atoms_Å": "B 0.000 0.000 0.000; Cl -0.053 0.321 -1.731; Cl 0.436 1.297 1.108; N -0.299 -1.261 0.485; H -0.278 -1.478 1.466; H -0.551 -2.023 -0.118"}}], "notes_on_the_results": {"remarks": ["The dimer is bridged by 2 NH2."]}, "run_times": ["search over shapes, conformers and spins, with the learned potential OrbMol-v2, 2 runs (6 to 12 atoms): 66 to 104 s each on 4 vCPUs (AMD EPYC).", "PBE0-D3(BJ) relaxations and vibrations, in the DFT code (12 atoms): 108 s on 8 vCPUs (AMD EPYC).", "single points in four functionals, with PBE0's charges and bond orders, in the DFT code (12 atoms): 52 s on 8 vCPUs (AMD EPYC).", "PBE0-D3(BJ) relaxations and vibrations, in the DFT code (6 atoms): 56 s on 4 vCPUs (AMD EPYC).", "single points in four functionals, with PBE0's charges and bond orders, in the DFT code (6 atoms): 25 s on 4 vCPUs (AMD EPYC).", "CCSD(T) in a triple-zeta basis, and MP2 in a quadruple-zeta one, in the DFT code (12 atoms): 94 s on 16 vCPUs (AMD EPYC).", "CCSD(T) in a triple-zeta basis, and MP2 in a quadruple-zeta one, in the DFT code (6 atoms): 7 s on 8 vCPUs (AMD EPYC)."]}